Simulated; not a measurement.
{"formula": "Ti5Ga3", "space_group": "I4/mcm", "property": "relaxed structure and formation energy", "method": {"name": "r²SCAN", "program": "dft", "known_error": "On alloys and other crystals with few anions or none in our tests, it missed measured formation enthalpies by 0.05 eV per atom and volumes by 1.5% on average. Its competing phases and elements may have used one too. Put on one zero, their energies agreed within 0.13 meV per atom in nine of ten, but about one magnetic run in fifty ended in another state."}, "notes": ["A learned potential took the relaxation's first steps, and DFT finished it. No distortion of lower symmetry was looked for, except any that an order of spins or orbitals brings, so the crystal may be unstable against one.", "The hull is built from a list of measured and predicted phases of these elements, in the same method. Most of those were relaxed by a learned potential and then loosely by DFT, which in a few left the potential's cell as it was.", "In our tests the cohesive energies of 22 transition metals missed by 0.4 eV per atom on average, and a compound carries its elements' errors in proportion.", "The states at the Fermi level are averaged over about 0.1 eV.", "A label such as Ti1 counts that element's sites, in the structure's order.", "The formation energy is relative to ω-Ti (lower in r²SCAN than its usual form) and α-Ga.", "r²SCAN can give a metal moments that are too large, or that the real one lacks, and can choose the wrong order."], "caution": "Some of these results are doubtful; see the notes after them.", "structure": {"cell": {"a": 10.221, "c": 4.963}, "sites": [["Ti", "4b", 0, 0.5, 0.25], ["Ti", "16k", 0.0783, 0.2233, 0], ["Ga", "4a", 0, 0, 0.25], ["Ga", "8h", 0.1633, 0.6633, 0]], "relaxed_in": "r²SCAN", "before_relaxation": {"source": "a calculated one from the Materials Project", "space_group": "I4/mcm", "cell": {"a": 10.274, "c": 4.976}, "sites": [["Ti", "4b", 0, 0.5, 0.25], ["Ti", "16k", 0.0774, 0.2227, 0], ["Ga", "4a", 0, 0, 0.25], ["Ga", "8h", 0.1648, 0.6648, 0]]}}, "values": {"formation_energy_eV_per_atom": -0.508, "energy_above_hull_meV_per_atom": 0, "cohesive_energy_eV_per_atom": 4.5, "band_gap_eV": 0.0, "states_at_fermi_level_per_eV_per_atom": 0.47, "unenhanced_sommerfeld_coefficient_mJ_per_K2_per_mol_of_atoms": 1.1, "density_g_per_cm3": 5.75, "volume_Å3_per_atom": 16.2, "magnetic_order": "antiferromagnetic", "kind_of_order_is_decided_in_this_method": false, "net_moment_μB_per_formula_unit": 0.0, "dimensions_of_bonding": 3, "is_polar": false, "nearest_neighbours_Å": {"Ga–Ga": 2.48, "Ti–Ti": 2.48, "Ti–Ga": 2.67}, "neighbours": {"Ti1": "10 Ti (2 at 2.48 and 8 at 3.19 Å) and 4 Ga at 2.67 Å", "Ti2": "6 Ga at 2.71 to 2.87 Å and 9 Ti at 2.87 to 3.42 Å", "Ga1": "2 Ga at 2.48 Å and 8 Ti at 2.72 Å", "Ga2": "10 Ti at 2.67 to 2.87 Å"}, "lowest_mixture_of_other_formulas": [{"formula": "Ti2Ga", "space_group": "P6_3/mmc", "share_of_atoms": 0.75, "formation_energy_eV_per_atom": -0.46, "structure_is_from": "the Materials Project"}, {"formula": "TiGa", "space_group": "P4/mmm", "share_of_atoms": 0.25, "formation_energy_eV_per_atom": -0.527, "structure_is_from": "the Materials Project"}], "energy_above_that_mixture_meV_per_atom": -31}, "measured": ["Measured on Ti5Ga3 (P63/mcm): volume 16.55 Å³/atom (diffraction)."], "notes_on_the_results": {"notes": ["Learned potentials relaxed some other structures of this formula and put them higher, and DFT didn't calculate them, so one may still be lower. The nearest is in space group P6_3/mcm, and is estimated to lie about 20 meV per atom higher.", "The relaxed crystal is itself among the listed phases, one from the Materials Project, and the Materials Project or the COD lists a sample in its space group.", "The magnetic order is undecided, since the lowest states are too close to rank with confidence.", "In its magnetic order, a distortion shifts atoms by up to 0.01 Å, which is averaged out in the structure that is given."]}, "run_times": {"relaxation_and_ground_state": ["r²SCAN single point, 3 runs (16 atoms): from 12 s (160 k-points, light settings) to 24 s (160 k-points, spin-polarised, light settings) on 4 vCPUs (AMD EPYC), summing to 51 s.", "r²SCAN single point, 11 runs (spin-polarised): from 9 s (16 atoms, 192 k-points, light settings) to 73 s (64 atoms, 48 k-points, light settings) on 16 vCPUs (AMD EPYC), summing to 5.0 min.", "r²SCAN relaxation, 2 runs (spin-polarised): 16 s (16 atoms, 160 k-points, 5 steps) and 29 s (32 atoms, 80 k-points, 4 steps) on 16 vCPUs (AMD EPYC).", "r²SCAN single point, 25 runs (spin-polarised, light settings): from 15 s to 7.2 min (both of those: 16 atoms, 160 k-points) on 16 vCPUs (AMD EPYC), summing to 56 min.", "r²SCAN relaxation (32 atoms, 72 k-points, spin-polarised, 5 steps): 3.4 min on 16 vCPUs (AMD EPYC).", "r²SCAN single point with band energies (32 atoms, 180 k-points, bands at 118 k-points, spin-polarised): 99 s on 16 vCPUs (AMD EPYC).", "Together these used 18 vCPU-hours."]}}